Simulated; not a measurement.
{"formula": "Rb3K(O2)4", "space_group": "I-42m", "property": "magnetic ground state among collinear orders", "method": {"name": "r²SCAN", "program": "dft", "known_error": "On insulators without a U in our tests, it told rightly whether a magnet has a net moment or is an antiferromagnet in 124 of 135, missed measured ordered moments by 0.4 μB on average, and gave an order to 9 of 22 that really have none. Its competing phases and elements may have used any of our builds. Put on one zero, their energies agreed within 0.13 meV per atom in nine of ten, but about one magnetic run in fifty ended in another state."}, "notes": ["The moments are spins alone, and a site's is that within a sphere whose radius is about 0.4 of its atom's shortest bond.", "A label such as O1 counts that element's sites, in the structure's order.", "Where the moments lie on non-metals, the gap in r²SCAN can be far narrower than a hybrid functional's."], "caution": "Some of these results are doubtful; see the notes after them.", "values": {"magnetic_order": "antiferromagnetic", "kind_of_order_is_decided_in_this_method": true, "net_moment_μB_per_formula_unit": 0.0, "site_moments_μB": {"O1": [0.31, -0.31], "O2": [0.32, -0.32]}, "list_of_orders": [{"order": "the ground state's order (spins opposed in all of the O1–O2 pairs at 3.30 Å, half at 3.58 Å and all of the O1–O1 pairs at 3.67 Å)", "energy_meV_per_magnetic_atom": -1.6}, {"order": "spins opposed in all of the O1–O2 pairs at 3.30 Å, none at 3.58 Å and none of the O1–O1 pairs at 3.67 Å", "energy_meV_per_magnetic_atom": -1.0}, {"order": "spins opposed in none of the O1–O2 pairs at 3.30 Å, half at 3.58 Å and all of the O1–O1 pairs at 3.67 Å", "energy_meV_per_magnetic_atom": -0.7}, {"order": "parallel spins", "energy_meV_per_magnetic_atom": 0}]}, "structure": {"cell": {"a": 7.634, "c": 8.499}, "sites": [["Rb", "2a", 0, 0, 0], ["Rb", "4d", 0, 0.5, 0.25], ["K", "2b", 0, 0, 0.5], ["O", "8i", 0.1698, 0.1698, 0.261], ["O", "8i", 0.2413, 0.2413, 0.3892]], "relaxed_in": "r²SCAN", "starting_structure": "a calculated one from the Alexandria database"}, "ground_state": {"method": "r²SCAN", "program": "dft", "energy_above_hull_meV_per_atom": 50}, "notes_on_the_results": {"notes": ["By their coarse meshes of k-points, the list's energies can be several meV off.", "Spins are parallel out to 1.34 Å, and opposed in all of the O1–O2 pairs at 3.30 Å and in half at 3.58 Å.", "This is the lowest state found from 11 collinear starts. The list's distances and energies, per O, are from rougher runs with fewer k-points, on the structure relaxed from parallel spins. With the full k-points, and relaxed only where that promised a gain, this state lies 1.6 meV per O below parallel spins. Relaxing this order promised next to no gain, so its structure is the one to which the parallel start relaxed. The list leaves out further states, from −0.5 up."]}}